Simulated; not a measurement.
{"formula": "BiGaAl2S6", "space_group": "C2/c", "property": "lattice thermal conductivity", "of": {"temperature_K": 300}, "method": {"name": "the phonons' Boltzmann equation with three-phonon, four-phonon and isotope scattering, and wave-like tunnelling between branches, on forces from r²SCAN+rVV10", "program": "The DFT code, phono3py 4.13 and FourPhonon 1.3, with our own scripts for the force constants", "known_error": "In our test of r²SCAN+rVV10 near 300 K on 14 crystals of layers or chains, and none of molecules, it was typically a factor of 1.4 from the measured value, and mostly too high."}, "notes": ["The crystal is taken as perfectly ordered, and any mixing of its elements on one kind of site, as in a solid solution, would usually lower the conductivity, and greatly if their masses differ widely.", "The conductivity is a mean over directions, for the perfect lattice as it is at 0 K, whether or not that survives to this temperature.", "The force constants were fitted to the forces in 70 randomly displaced supercells, with Born charges found by perturbation theory with r²SCAN.", "Across weak bonds the value is the least sure: in three layered crystals, other random supercells moved it by 11 to 24%, and the ratio of the best direction to the worst by up to 37%.", "The strongest bonds set the cubic forces' share, which says little of a loosely held atom.", "The carriers' medians are weighted by the heat that each mode carries, and that of the free path needn't be the product of the other two. These medians follow whichever modes still carry the heat, so more scattering can raise them.", "The carriers' speed along a direction is only its part that way, and the figures that name no direction are of the mean.", "Branches are counted from the lowest at each wavevector.", "The phonons' mesh has 350 wavevectors, and a listed mode's share of the heat is that of all its equivalent wavevectors together. The modes nearest Γ also stand for the longer waves that the mesh misses, so their shares, and those of the lowest frequencies, depend on the mesh.", "Tunnelling between branches is in the conductivity, and is left out of the shares of the heat and of the medians.", "An element's sites are numbered in the order in which the structure lists them.", "Wavevectors q are in the reciprocal axes of the conventional cell.", "The vibrations are calculated without spin–orbit coupling, which can shift them with such heavy atoms.", "The remaining notes are on the crystal's structure and ground state.", "Without spin–orbit coupling, the gap in r²SCAN+rVV10 of a compound of Pb, Bi or Po can be far wider than the real one, as it is in PbTe and Bi₂Te₃.", "With spin–orbit coupling a gap in r²SCAN+rVV10 is usually too narrow, so it needn't be nearer the real one than the gap without."], "values": {"conductivity_W_per_m_K": 1.2, "conductivity_by_axis_W_per_m_K": {"a": 0.74, "b": 1.2, "c": 2.0}, "principal_conductivities_W_per_m_K": [0.51, 1.2, 2.0], "isotopically_pure_conductivity_W_per_m_K": 1.2, "conductivity_in_100_nm_grains_W_per_m_K": 1.0, "conductivity_by_axis_within_one_100_nm_grain_W_per_m_K": {"a": 0.61, "b": 0.89, "c": 1.8}, "frequency_below_which_heat_is_carried_in_100_nm_grains_cm-1": {"50%": 46, "90%": 189}, "percent_of_heat_by_the_lowest_three_branches_in_100_nm_grains": 44, "lattice_thermal_diffusivity_mm2_per_s": 0.83, "isochoric_heat_capacity_MJ_per_m3_K": 1.49, "heat_carriers": {"median_free_path_nm": 9.4, "median_speed_km_per_s": 1.6, "median_lifetime_ps": 8.0, "percent_of_heat_capacity_that_carries_half_the_heat": 2.1}, "heat_carriers_along_the_best_direction": {"median_speed_km_per_s": 1.3, "median_lifetime_ps": 4.5, "percent_of_heat_capacity_that_carries_half_the_heat": 2.8}, "heat_carriers_along_the_worst_direction": {"median_speed_km_per_s": 0.83, "median_lifetime_ps": 16, "percent_of_heat_capacity_that_carries_half_the_heat": 0.26}, "frequency_below_which_heat_is_carried_cm-1": {"50%": 38, "90%": 158}, "percent_of_heat_by_frequency_cm-1": {"0 to 25": 35, "25 to 50": 26, "50 to 75": 12, "75 to 100": 7, "100 to 125": 6, "125 to 150": 3, "150 to 175": 1, "175 to 200": 2, "200 to 225": 2, "225 to 250": 1, "over 250": 5}, "percent_of_heat_by_branch": {"1": 15, "2": 17, "3": 21, "4": 6, "5": 8, "6": 2, "7 to 60": 31}, "modes_that_carry_the_most_heat": [{"branch": 3, "at": "q = (0, 1/5, 0)", "equivalent_wavevectors": 2, "frequency_cm-1": 20, "speed_km_per_s": 3.6, "lifetime_ps": 45, "percent_of_heat": 4.1}, {"branch": 3, "at": "q = (1/5, 1/5, 0)", "equivalent_wavevectors": 4, "frequency_cm-1": 23, "speed_km_per_s": 3.0, "lifetime_ps": 19, "percent_of_heat": 2.3}, {"branch": 2, "at": "q = (0, 1/5, 1/7)", "equivalent_wavevectors": 4, "frequency_cm-1": 19, "speed_km_per_s": 2.1, "lifetime_ps": 32, "percent_of_heat": 2.2}, {"branch": 2, "at": "q = (1/5, 1/5, −1/7)", "equivalent_wavevectors": 4, "frequency_cm-1": 19, "speed_km_per_s": 2.1, "lifetime_ps": 33, "percent_of_heat": 2.2}, {"branch": 1, "at": "q = (1/5, 1/5, 0)", "equivalent_wavevectors": 4, "frequency_cm-1": 13, "speed_km_per_s": 1.6, "lifetime_ps": 53, "percent_of_heat": 1.7}, {"branch": 3, "at": "q = (0, 0, 1/7)", "equivalent_wavevectors": 2, "frequency_cm-1": 30, "speed_km_per_s": 3.2, "lifetime_ps": 15, "percent_of_heat": 1.5}, {"branch": 1, "at": "q = (0, 1/5, 0)", "equivalent_wavevectors": 2, "frequency_cm-1": 9, "speed_km_per_s": 1.8, "lifetime_ps": 65, "percent_of_heat": 1.4}, {"branch": 1, "at": "q = (0, 1/5, 1/7)", "equivalent_wavevectors": 4, "frequency_cm-1": 16, "speed_km_per_s": 1.7, "lifetime_ps": 32, "percent_of_heat": 1.4}], "heat_capacity_weighted_anharmonic_linewidth_percent_of_frequency": 2.5, "cubic_forces_at_classical_thermal_displacements_percent_of_harmonic": 18, "four_phonon_percent_of_heat_carrying_phonons_scattering": 11, "tunnelling_percent_of_conductivity": 13}, "structure": {"cell": {"a": 12.534, "b": 12.477, "c": 6.73, "beta": 112.03}, "sites": [["Bi", "4e", 0, 0.0899, 0.25], ["Ga", "4e", 0, 0.8161, 0.25], ["Al", "8f", 0.0802, 0.4148, 0.1289], ["S", "8f", 0.1195, 0.43, 0.4915], ["S", "8f", 0.1253, 0.2528, 0.0636], ["S", "8f", 0.1287, 0.0685, 0.688]], "relaxed_in": "r²SCAN+rVV10", "starting_structure": "a calculated one from the Alexandria database"}, "ground_state": {"method": "r²SCAN+rVV10", "program": "dft", "energy_above_hull_meV_per_atom": 82, "magnetic_order": "none"}, "notes_on_the_results": {"notes": ["The direction of the lowest principal value lies 1° from the normal to b and c.", "The conductivity would be 13% higher without four-phonon scattering, and 2% lower in the relaxation-time approximation.", "Our own correction for the longest sound waves, which phono3py's mesh samples poorly, gives 10% of the conductivity.", "The grains' walls are taken to scatter every phonon. The conductivity in grains includes 0.17 W/(m K) of tunnelling, which was calculated again with the walls' scattering added to the modes' widths. The values by axis within one grain include tunnelling.", "Tunnelling isn't calculated again for the mean values without four-phonon scattering and with one isotope of each element, but is held at 0.16 W/(m K).", "By the fitted force constants, the lowest optical mode at Γ is 33 cm⁻¹, with 76% of its kinetic energy on Bi and 23% on S (13% on S3); and the lowest mode of the waves that double the cell, at q = (1/2, 1/2, 0), is 24 cm⁻¹, with 59% of its kinetic energy on Bi and 35% on S (19% on S2 and 12% on S3). Under 40 cm⁻¹ the fit can be off by tens of cm⁻¹, and can hide a weak instability. A mode can be low because its atoms are heavy, so these shares needn't show which atom is held most loosely.", "A separate calculation of its harmonic spectrum, by frozen waves, found no imaginary mode at its own wavevectors."]}, "run_times": {"this_property": ["Drawing of randomly displaced supercells: 2 s on 4 vCPUs (Intel Xeon).", "r²SCAN+rVV10 single point, 74 runs: from 8 s (60 atoms, 4 k-points) to 35 s (100 atoms, 9 k-points) on 16 vCPUs, summing to 20 min.", "r²SCAN DFPT permittivity and Born charges with their ground state (20 atoms, 36 k-points, further k-points of its own for the field's response): 19 s on 16 vCPUs (AMD EPYC).", "phono3py and FourPhonon, phonon Boltzmann transport with three-phonon scattering and randomly sampled four-phonon processes, after a fit of force constants to given forces (20 atoms, 350 three-phonon q-points): 5.3 min on 16 vCPUs (AMD EPYC).", "Together these used 6.8 vCPU-hours."]}}